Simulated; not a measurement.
{"formula": "AgAuF3", "space_group": "Pmmn", "property": "band gap", "method": {"name": "HSE06, without phonons or spin–orbit coupling", "program": "dft", "known_error": "We have no test on such magnets, and in our tests on 44 magnetic insulators of 3d metals HSE06 missed the measured gap by 0.7 eV on average."}, "notes": ["Whether the gap is direct is judged in the zone of the magnetic cell, which is twice as large as the crystal's primitive cell and folds its bands.", "HSE06 with spin–orbit coupling isn't set up here for magnets.", "Spin–orbit coupling, which is left out, may change this gap.", "The remaining notes are on the crystal's structure and ground state.", "r²SCAN can choose the wrong magnetic order, or give one to a crystal that really has none."], "values": {"band_gap_eV": 1.91, "gap_type": "indirect", "least_direct_gap_eV": 2.08, "band_gap_with_spin_orbit_eV": null, "sizes_of_the_largest_moments_within_atomic_spheres_μB": {"Au": 0.43}}, "structure": {"origin_choice": 2, "cell": {"a": 5.296, "b": 6.574, "c": 4.283}, "sites": [["Ag", "2a", 0.25, 0.25, 0.1024], ["Au", "2b", 0.25, 0.75, 0.6079], ["F", "2b", 0.25, 0.75, 0.1112], ["F", "4e", 0.25, 0.0541, 0.6162]], "relaxed_in": "r²SCAN", "starting_structure": "a calculated one from the Alexandria database"}, "ground_state": {"method": "r²SCAN", "program": "dft", "energy_above_hull_meV_per_atom": 122, "band_gap_eV": 0.39, "band_gap_with_spin_orbit_eV": 0.31, "magnetic_order": "antiferromagnetic"}, "notes_on_the_results": {"notes": ["The remaining notes are on the crystal's structure and ground state.", "The crystal's relaxation began in space group P2_1/m with 10 atoms in the primitive cell, and ended within 0.03 Å of the higher symmetry of space group Pmmn."]}, "run_times": {"this_property": ["HSE06 single point with band energies (20 atoms, 24 k-points, bands at 5 k-points, spin-polarised): 29 s on 16 vCPUs (AMD EPYC)."]}}